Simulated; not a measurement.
{"formula": "Ba3Zr2S7", "space_group": "P4_2/mnm", "property": "relaxed structure and ground state", "method": {"name": "PBE", "program": "VASP 6.6.1", "in_general": "The crystal is relaxed with density functional theory in VASP, a plane-wave PAW code, using PBE, a GGA functional, with spin. DFT starts from a learned potential's guess (PET-MAD or PET-OMat) where that lies near the starting structure, and from the starting structure too where the guess goes far. A few collinear magnetic orders are tried wherever a moment survives, and the relaxation keeps the starting symmetry unless such an order lowers it. All this is at 0 K, for perfectly ordered crystals, without zero-point energy, spin–orbit coupling, a Hubbard U or long-range dispersion forces. VASP gives the energies, forces and stresses, and our own optimiser moves the atoms and the cell, with the stress corrected for the finite cutoff."}, "values": {"volume_Å3_per_atom": 27.08, "density_g_per_cm3": 4.18, "formation_energy_eV_per_atom": -1.907, "band_gap_eV": 0.84, "least_direct_gap_eV": 0.98, "magnetic_order": "none"}, "structure": {"cell": {"a": 7.15, "c": 25.427}, "sites": [["Ba", "4f", 0.2453, 0.2453, 0], ["Ba", "8j", 0.2656, 0.2656, 0.1811], ["Zr", "8j", 0.251, 0.251, 0.4], ["S", "4e", 0, 0, 0.1133], ["S", "4e", 0, 0, 0.4184], ["S", "4g", 0.2047, 0.7953, 0], ["S", "8h", 0, 0.5, 0.0959], ["S", "8j", 0.213, 0.213, 0.302]], "relaxed_in": "PBE", "starting_structure": "a measured one from the Crystallography Open Database", "before_relaxation": {"space_group": "P4_2/mnm", "cell": {"a": 7.057, "c": 25.371}, "sites": [["Ba", "4f", 0.2462, 0.2462, 0], ["Ba", "8j", 0.2605, 0.2605, 0.1815], ["Zr", "8j", 0.2503, 0.2503, 0.4002], ["S", "4e", 0, 0, 0.1089], ["S", "4e", 0, 0, 0.4159], ["S", "4g", 0.2141, 0.7859, 0], ["S", "8h", 0, 0.5, 0.0955], ["S", "8j", 0.2218, 0.2218, 0.302]]}}, "measured": ["Measured at 153 K: a = 7.057 Å and c = 25.371 Å (Hung et al., Acta Crystallographica C, 1997; COD 2006288). The relaxed volume is 2.9% larger. In the measured cell, the relaxed fractional coordinates put every atom within 0.12 Å of its measured place."], "notes_on_the_results": {"notes": ["Relaxed Ba₃Zr₂S₇: space group P4_2/mnm, 48 atoms in the primitive cell, 27.08 Å³ per atom, 4.18 g/cm³", "Neighbours: Ba1 has 12 S at 3.23 to 3.94 Å [distorted BaS₁₂ cuboctahedron]. Ba2 has 9 S (7 at 3.12 to 3.47 and 2 at 3.98 Å). Zr has 6 S at 2.52 to 2.58 Å [ZrS₆ octahedron]. S1 and S3 have 2 Zr at 2.54 to 2.58 Å (160 to 165° apart) and 4 Ba (2 at 3.19 to 3.23 and 2 at 3.80 to 3.94 Å). S2 and S4 have 2 Zr at 2.53 to 2.58 Å (159 to 175° apart) and 4 Ba at 3.31 to 3.51 Å. S5 has 1 Zr at 2.52 Å and 5 Ba (1 at 3.12, 2 at 3.23 and 2 at 3.98 Å).", "Formation energy: −1.907 eV per atom, from bcc Ba (space group Im-3m), hcp Zr (space group P6_3/mmc) and orthorhombic S₈ (space group Fddd).", "Magnetism: no moments survive from a start with parallel spins.", "Band gap (PBE): 0.84 eV, indirect, from M to Γ. The least direct gap is 0.98 eV, at Γ."]}, "run_times": {"this_calculation": ["The learned potential PET-MAD, first guess at the structure, which DFT may not use (48 atoms): 22 s on 4 vCPUs (AMD EPYC).", "VASP, PBE single point, 3 runs (48 atoms): from 4.2 min (9 k-points, spin-polarised, light settings) to 20 min (64 k-points) on 32 vCPUs, summing to 35 min.", "The learned potential PET-OMat, finite-difference Hessian to precondition DFT's relaxation (48 atoms): 13 s on 4 vCPUs (AMD EPYC).", "VASP, PBE relaxation (48 atoms, 16 k-points, 4 steps): 30 min on 32 vCPUs (Intel Xeon).", "VASP, PBE single point with band energies (48 atoms, 18 k-points, bands at 30 k-points): 24 min on 32 vCPUs (AMD EPYC).", "Together these used 48 vCPU-hours."]}}